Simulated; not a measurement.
{"material": "Ce(001) on Ti₂N(101) (anti-rutile structure)", "family": "metal films on conducting carbides and nitrides", "design": {"metal": "Ce(001)", "substrate": "Ti2N(101)"}, "interface": "Ce(001) on Ti₂N(101) (anti-rutile structure)", "metal_structure": "fcc", "model": "A clean film on a clean face, at 0 K. It is strained to a common cell with at least six of its atoms to a layer, and never to a smaller one or a multiple of that, even where the two lattices match, so it usually meets the face at many different sites. The work of adhesion is the work to part them, or twice the metal's surface energy if that is less. The contact angle follows from it by the Young–Dupré equation.", "method": "r²SCAN+rVV10 with PAW at 450 eV, in the DFT code. The learned potential PET-MAD searched for the face's reconstruction and the film's placing, and DFT relaxed the lowest that it found, with the ceramic's lower half held and the film's outer layers rigid. There is no dipole correction. Each material's crystal and surface energy, and an insulator's band edges, were calculated once beforehand, and aren't among this design's timed runs.", "check_against_measurements": {"summary": "The work of adhesion was compared with published wetting, mostly read at second hand (Samsonov 1980, Xiao 1996, Nicholas 1998, Frage 2002, and others). Nearly all is of liquid drops, whose works were divided by 0.78, the median ratio of the liquids' measured tensions to the calculated surface energies. Only six pairs on these crystals were scored, too few for a verdict. Changes between Ag, Cu, Co and Ni on TiN were 0.89 J/m² off, against 1.68 for predicting none. The one change of substrate was 2.7 J/m² off, against a single doubtful angle for Co on ZrN, so the least change is supported only for a change of metal. On TiN and TiC, Ag, Cu, Co and Sn came out 0.5 to 1.2 J/m² too high. Pairs that reacted in the laboratory or were disputed were left out, though some are allowed here, such as Co on TiC. The angle was not scored, and the height is unchecked. Those six are all on the rock salt structure. Two that were found later, Cu on Mo₂C and Ag on Ti₂SnC, were missed by 0.1 and 0.2 J/m². The second was calculated to wet fully, so its value is just twice silver's surface energy. The other structures are unchecked, as are films of Sb, Bi and compounds.", "properties": {"work of adhesion": {"bar": "missed, with an error in a change of 1.30 J/m² where at most 0.45 was allowed, on 4 independent changes where 8 were needed", "least_change_taken_as_resolved": "1.5 J/m²"}}}, "caution": "Some of these results are doubtful; see the notes after them.", "work_of_adhesion_J_per_m2": 2.92, "work_to_part_J_per_m2": 2.98, "work_to_part_before_sides_relax_J_per_m2": 3.84, "work_to_part_by_PET_MAD_J_per_m2": 2.52, "given_back_as_sides_relax_J_per_m2": {"film": 0.7, "ceramic": 0.16}, "contact_angle_degrees": 0, "metal_surface_energy_J_per_m2": 1.46, "ceramic_surface_energy_mean_of_both_faces_J_per_m2": 2.99, "first_layer_above_highest_ceramic_atom_angstrom": 1.9, "first_layer_to_nearest_ceramic_atom": {"Ce–Ti": {"least_angstrom": 2.9, "mean_angstrom": 3.06, "film_atoms": 8, "film_atoms_near_the_least": 8, "near_means_within_angstrom": 0.35}, "Ce–N": {"least_angstrom": 2.51, "mean_angstrom": 2.85, "film_atoms": 8, "film_atoms_near_the_least": 6, "near_means_within_angstrom": 0.35}}, "in_the_top_angstrom_of_a_cell_of_the_bare_face": "2 Ti and 2 N", "area_angstrom2": 85.3, "film_principal_strains": [0.0443, -0.043], "angle_as_laid_between_film_shortest_in_plane_bond_and_face_shortest_repeat_degrees": 25.1, "k_mesh": [4, 2, 1], "crystals": ["Ti₂N is indexed in P42/mnm, with a = 4.925 Å, c = 3.019 Å, as DFT relaxed it. It started from the Crystallography Open Database's entry 1100031, which PET-MAD relaxed first."], "structure_relaxed_by_PET_MAD": {"cell_angstrom": [[-5.776, 4.925, 0.0], [-5.776, -9.85, 0.0], [0.0, 0.0, 29.004]], "elements": ["Ti", "Ti", "Ti", "Ti", "Ti", "Ti", "N", "N", "N", "N", "N", "N", "Ti", "Ti", "Ti", "Ti", "Ti", "Ti", "Ti", "Ti", "Ti", "Ti", "Ti", "Ti", "N", "N", "N", "N", "N", "N", "Ti", "Ti", "Ti", "Ti", "Ti", "Ti", "Ti", "Ti", "Ti", "Ti", "Ti", "Ti", "N", "N", "N", "N", "N", "N", "Ti", "Ti", "Ti", "Ti", "Ti", "Ti", "Ti", "Ti", "Ti", "Ti", "Ti", "Ti", "N", "N", "N", "N", "N", "N", "Ti", "Ti", "Ti", "Ti", "Ti", "Ti", "Ce", "Ce", "Ce", "Ce", "Ce", "Ce", "Ce", "Ce", "Ce", "Ce", "Ce", "Ce", "Ce", "Ce", "Ce", "Ce", "Ce", "Ce", "Ce", "Ce", "Ce", "Ce", "Ce", "Ce", "Ce", "Ce", "Ce", "Ce", "Ce", "Ce", "Ce", "Ce"], "positions_angstrom": [[-4.244, -6.443, 5.503], [-4.244, 3.407, 5.503], [-4.244, -1.518, 5.503], [-7.138, -0.95, 5.5], [-7.138, -5.875, 5.5], [-1.361, -0.95, 5.5], [-5.99, -2.518, 5.941], [-5.99, -7.443, 5.941], [-5.99, 2.407, 5.941], [-8.88, -4.868, 5.941], [-3.103, 0.056, 5.941], [-3.103, -4.868, 5.941], [-7.734, -3.369, 6.743], [-1.957, 1.556, 6.743], [-7.734, 1.556, 6.743], [-10.623, -4.019, 6.745], [-4.846, 0.906, 6.745], [-4.846, -4.019, 6.745], [-5.91, -1.486, 7.863], [-5.91, -6.412, 7.863], [-5.91, 3.438, 7.863], [-8.798, -0.977, 7.863], [-8.798, -5.902, 7.863], [-3.022, -0.977, 7.863], [-7.61, -2.47, 8.602], [-7.61, -7.395, 8.602], [-1.834, -2.47, 8.602], [-10.498, -4.918, 8.602], [-4.722, 0.007, 8.602], [-4.722, -4.918, 8.602], [-9.263, -3.463, 9.362], [-3.486, 1.462, 9.362], [-3.486, -3.463, 9.362], [-6.374, -3.924, 9.362], [-6.374, -8.849, 9.362], [-6.374, 1.001, 9.362], [-7.531, -1.467, 10.422], [-7.538, -6.392, 10.407], [-1.768, -1.463, 10.417], [-4.641, -5.924, 10.416], [-4.66, 3.932, 10.41], [-4.651, -0.995, 10.423], [-9.176, -2.459, 11.184], [-3.417, 2.47, 11.161], [-3.41, -2.455, 11.186], [-6.288, -4.935, 11.167], [-0.531, 0.007, 11.175], [-6.298, -0.005, 11.189], [-5.047, -8.391, 11.947], [-5.075, 1.474, 11.94], [-5.056, -3.466, 11.955], [-7.939, -3.937, 11.939], [-2.188, 1.004, 11.946], [-7.944, 1.009, 11.958], [-9.086, -1.484, 13.02], [-9.141, -6.395, 12.971], [-3.353, -1.487, 13.032], [-6.213, -0.964, 13.04], [-6.209, -5.932, 12.979], [-6.264, 3.954, 13.003], [-4.964, -7.352, 13.806], [-5.019, 2.549, 13.785], [-5.017, -2.432, 13.812], [-7.872, -5.027, 13.77], [-2.159, -0.024, 13.8], [-7.865, -0.022, 13.803], [-6.634, -3.54, 14.397], [-6.603, -8.429, 14.414], [-6.619, 1.493, 14.443], [-9.46, -3.922, 14.404], [-3.78, 1.063, 14.409], [-3.724, -3.909, 14.436], [-13.461, 1.259, 17.216], [-10.708, -1.276, 16.009], [-10.75, -5.826, 15.976], [-13.557, -1.498, 15.905], [-13.589, -6.01, 16.099], [-10.589, -8.585, 17.3], [-16.508, -6.587, 16.208], [-7.899, -0.888, 16.169], [-6.527, -1.282, 18.862], [-11.051, 0.155, 18.291], [-9.738, -2.658, 18.791], [-14.568, -0.934, 18.797], [-12.706, -3.351, 17.795], [-11.692, -6.559, 18.988], [-15.107, -5.54, 18.943], [-14.217, -8.745, 17.954], [-13.404, 1.288, 21.193], [-11.96, -1.79, 21.193], [-10.516, -4.868, 21.193], [-14.848, -3.022, 21.193], [-13.404, -6.1, 21.193], [-11.96, -9.178, 21.193], [-16.292, -7.331, 21.193], [-9.072, -0.559, 21.193], [-6.905, -1.482, 23.504], [-11.238, 0.364, 23.504], [-9.794, -2.714, 23.504], [-14.126, -0.867, 23.504], [-12.682, -3.945, 23.504], [-11.238, -7.023, 23.504], [-15.57, -5.176, 23.504], [-14.126, -8.254, 23.504]]}, "structure_relaxed_by_DFT": {"cell_angstrom": [[-5.776, 4.925, 0.0], [-5.776, -9.85, 0.0], [0.0, 0.0, 29.004]], "elements": ["Ti", "Ti", "Ti", "Ti", "Ti", "Ti", "N", "N", "N", "N", "N", "N", "Ti", "Ti", "Ti", "Ti", "Ti", "Ti", "Ti", "Ti", "Ti", "Ti", "Ti", "Ti", "N", "N", "N", "N", "N", "N", "Ti", "Ti", "Ti", "Ti", "Ti", "Ti", "Ti", "Ti", "Ti", "Ti", "Ti", "Ti", "N", "N", "N", "N", "N", "N", "Ti", "Ti", "Ti", "Ti", "Ti", "Ti", "Ti", "Ti", "Ti", "Ti", "Ti", "Ti", "N", "N", "N", "N", "N", "N", "Ti", "Ti", "Ti", "Ti", "Ti", "Ti", "Ce", "Ce", "Ce", "Ce", "Ce", "Ce", "Ce", "Ce", "Ce", "Ce", "Ce", "Ce", "Ce", "Ce", "Ce", "Ce", "Ce", "Ce", "Ce", "Ce", "Ce", "Ce", "Ce", "Ce", "Ce", "Ce", "Ce", "Ce", "Ce", "Ce", "Ce", "Ce"], "positions_angstrom": [[-4.244, -6.443, 5.503], [-4.244, 3.407, 5.503], [-4.244, -1.518, 5.503], [-7.138, -0.95, 5.5], [-7.138, -5.875, 5.5], [-1.361, -0.95, 5.5], [-5.99, -2.518, 5.941], [-5.99, -7.443, 5.941], [-5.99, 2.407, 5.941], [-8.88, -4.868, 5.941], [-3.103, 0.056, 5.941], [-3.103, -4.868, 5.941], [-7.734, -3.369, 6.743], [-1.957, 1.556, 6.743], [-7.734, 1.556, 6.743], [-10.623, -4.019, 6.745], [-4.846, 0.906, 6.745], [-4.846, -4.019, 6.745], [-5.91, -1.486, 7.863], [-5.91, -6.412, 7.863], [-5.91, 3.438, 7.863], [-8.798, -0.977, 7.863], [-8.798, -5.902, 7.863], [-3.022, -0.977, 7.863], [-7.61, -2.47, 8.602], [-7.61, -7.395, 8.602], [-1.834, -2.47, 8.602], [-10.498, -4.918, 8.602], [-4.722, 0.007, 8.602], [-4.722, -4.918, 8.602], [-9.263, -3.463, 9.362], [-3.486, 1.462, 9.362], [-3.486, -3.463, 9.362], [-6.374, -3.924, 9.362], [-6.374, -8.849, 9.362], [-6.374, 1.001, 9.362], [-7.542, -1.467, 10.416], [-7.544, -6.39, 10.409], [-1.773, -1.461, 10.413], [-4.654, -5.925, 10.414], [-4.662, 3.93, 10.409], [-4.657, -0.998, 10.416], [-9.195, -2.452, 11.18], [-3.424, 2.472, 11.166], [-3.421, -2.451, 11.182], [-6.302, -4.937, 11.172], [-0.535, 0.002, 11.172], [-6.308, -0.008, 11.179], [-5.067, -8.386, 11.939], [-5.078, 1.468, 11.92], [-5.068, -3.465, 11.935], [-7.96, -3.929, 11.91], [-2.187, 1.01, 11.934], [-7.956, 1.01, 11.93], [-9.114, -1.476, 13.022], [-9.148, -6.389, 12.994], [-3.349, -1.475, 13.026], [-6.226, -0.967, 13.017], [-6.246, -5.935, 12.994], [-6.26, 3.942, 12.992], [-5.003, -7.373, 13.79], [-5.038, 2.496, 13.734], [-5.013, -2.439, 13.775], [-7.892, -4.966, 13.73], [-2.132, -0.014, 13.775], [-7.878, -0.01, 13.765], [-6.658, -3.5, 14.345], [-6.623, -8.437, 14.421], [-6.635, 1.452, 14.436], [-9.495, -3.898, 14.428], [-3.773, 1.064, 14.402], [-3.725, -3.891, 14.424], [-13.233, 1.351, 17.137], [-10.645, -1.312, 16.029], [-10.662, -6.184, 15.99], [-13.757, -1.209, 16.001], [-13.616, -5.945, 16.098], [-10.493, -8.888, 17.25], [-16.458, -6.437, 16.12], [-7.96, -1.026, 16.097], [-6.461, -1.61, 19.206], [-10.687, -0.173, 18.498], [-9.514, -3.056, 18.833], [-13.702, -1.54, 18.941], [-12.461, -3.816, 17.76], [-11.315, -6.613, 19.14], [-15.207, -5.24, 19.428], [-14.125, -8.658, 17.843], [-13.107, 1.189, 21.204], [-11.663, -1.889, 21.204], [-10.219, -4.967, 21.204], [-14.552, -3.12, 21.204], [-13.107, -6.198, 21.204], [-11.663, -9.276, 21.204], [-15.996, -7.429, 21.204], [-8.775, -0.657, 21.204], [-6.609, -1.581, 23.514], [-10.941, 0.266, 23.514], [-9.497, -2.812, 23.514], [-13.83, -0.965, 23.514], [-12.385, -4.043, 23.514], [-10.941, -7.121, 23.514], [-15.274, -5.275, 23.514], [-13.83, -8.353, 23.514]]}, "work_of_adhesion_is_capped": "The calculated work to part is larger than the metal's own work of cohesion, so the work of adhesion is the latter. The work to part is the interface's, and a margin of under about 0.1 J/m² doesn't settle which would break first.", "notes_on_the_results": {"warnings": ["The first layer's atoms have moved sideways against one another by 1.1 Å in rms, so that layer has turned or rearranged under the rest of the film, and the results are for that structure. In PET-MAD this placing takes 2.52 J/m² to part, against a median of 2.47 for all 16.", "Relaxed from where they part, the two sides would give 3.16 J/m². The work to part is less, since a side lies lower when it's relaxed as it was first made."]}, "run_times": ["search of a film's placings with PET-MAD (104 atoms): 154 s on 16 vCPUs (AMD EPYC).", "r²SCAN+rVV10 relaxation of a slab, 8 runs (32 to 104 atoms): 2,097 to 6,278 s each on 16 vCPUs (AMD EPYC, Intel Xeon).", "r²SCAN+rVV10 relaxation of a slab, 2 runs (72 atoms): 131 to 679 s each on 16 vCPUs (Intel Xeon)."]}